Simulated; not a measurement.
{"formula": "Y3Co8Al", "space_group": "R3m", "property": "orbital make-up of the electronic states", "method": {"name": "r²SCAN, with Löwdin's projections of the states", "program": "our DFT code", "known_error": "In our tests on 61 crystals, our DFT code and VASP agreed within 0.05 eV on a centre and 1 point on a share nine times in ten, but another choice of orbitals often changes a share by 10 to 60% of itself, and typically moves a centre by 0.1 eV, or by 0.3 for an early metal's d and 0.7 for a metal's p."}, "notes": ["Our DFT code projects the states on free atoms' orbitals, made orthogonal by Löwdin's method, and our own script averages over energy, so counts and shares are approximate.", "A shell's centre is the mean energy of the middle 80% of its filled states, over all its element's atoms, and its marks are the means around their 10% and 90% points. Its count includes its share of the bonds, so a formally empty shell has one too.", "Energies are from the Fermi level, and states are counted down to −12 eV, or −17 for Y 4d and Al 3p. A shell may have gaps between its marks, so its centre is a mean and needn't be a level. Weight in a distant band can pull a mark far out, and the centre too.", "Densities of states are of both spins, and are converged to about 5%, except beside narrow peaks and in dips. Those at the Fermi level are averaged over about 0.1 eV, so beside a steep edge they take in its tail.", "The rest of the states lies in shells that aren't named, such as most elements' outer s, or in no orbital, as between the atoms. Most metals' empty p shells aren't projected on, so their neighbours' counts and shares take in part of that weight.", "The d shell of Y is wide enough to take in part of the neighbours' states, so its weight in the filled states and at the Fermi level can be too high.", "The remaining notes are on the crystal's structure and ground state.", "r²SCAN puts the magnetic metals Cr, Fe and Co too low in energy beside many of their compounds, so one that has been made can seem unstable, most of all where that element is among its competing phases.", "r²SCAN can give a metal moments that are too large, or that the real one lacks, and can choose the wrong order."], "structure": {"cell": {"a": 5.004, "c": 24.53}, "sites": [["Y", "3a", 0, 0, 0], ["Y", "3a", 0, 0, 0.1284], ["Y", "3a", 0, 0, 0.5083], ["Co", "3a", 0, 0, 0.3123], ["Co", "3a", 0, 0, 0.8157], ["Co", "9b", 0.1622, 0.8378, 0.9014], ["Co", "9b", 0.168, 0.832, 0.3957], ["Al", "3a", 0, 0, 0.6301]], "relaxed_in": "r²SCAN", "starting_structure": "a calculated one from the Alexandria database"}, "values": {"filled_shells": {"Y 4d": {"electrons_per_atom": 2.4, "centre_eV": -2.54, "lower_mark_eV": -4.9, "upper_mark_eV": -0.6}, "Co 3d": {"electrons_per_atom": 7.8, "centre_eV": -2.45, "lower_mark_eV": -4.0, "upper_mark_eV": -0.9}, "Al 3p": {"electrons_per_atom": 2.5, "centre_eV": -3.18, "lower_mark_eV": -5.7, "upper_mark_eV": -0.6}}, "states_at_the_fermi_level_per_eV_per_atom": 0.97, "mean_states_per_eV_per_atom_in_ranges_from_the_fermi_level": {"−1.5 to 0 eV": 1.0, "−0.3 to 0 eV": 0.91, "0 to 0.3 eV": 0.86, "0 to 1.5 eV": 0.9}, "shares_at_the_fermi_level_percent": {"Co 3d": 73, "Y 4d": 12, "Al 3p": 5, "the rest": 10}, "states_at_the_fermi_level_per_eV_per_atom_of_its_element": {"Y 4d": 0.45, "Co 3d": 1.07, "Al 3p": 0.64}}, "ground_state": {"method": "r²SCAN", "program": "our DFT code", "energy_above_hull_meV_per_atom": 87, "magnetic_order": "ferromagnetic"}, "notes_on_the_results": {"notes": ["Within 1.5 eV of the Fermi level the density of states, per eV and atom and averaged over about 0.1 eV, is highest (1.66) at −1.40 eV. Within 1.5 eV of the Fermi level it is lowest (0.52) at +0.50 eV."]}, "run_times": {"this_property": ["Our DFT code, r²SCAN single point with density of states (12 atoms, 8×8×8 k-mesh, 15×15×15 k-mesh for the density of states, spin-polarised): 4.7 min on 16 vCPUs (Intel Xeon)."]}}